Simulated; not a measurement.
{"material": "amorphous As₃₂Ge₃₂Te₃₆", "family": "selector and phase-change alloys", "design": {"base": "Te", "second": "Ge", "second_percent": 32, "third": "As", "third_percent": 32, "fourth": null, "fourth_percent": 0}, "nominal_atomic_percent": {"As": 32.0, "Ge": 32.0, "Te": 36.0}, "method": "A learned potential (a NEP) cooled 6 melts of about 100 atoms (starting temperature 1200 K) at 0.7 K/ps, under 0.3 GPa, and another, PET-MAD, annealed them. r²SCAN+rVV10 then relaxed each glass's atoms and volume at 0 K. The melts were cooled under a load, which was chosen to bring six trial glasses near their measured densities. So fast a quench leaves more disorder than a real glass has, and the composition may really crystallise or unmix. VASP then calculated the cells in r²SCAN+rVV10 at one k-point, without spin. A cell counts as relaxed if no force is over 0.15 eV/Å. A learned potential proposes how the ions follow a strain or a field, and directions in which it slides are pinned. That can leave one cell's modulus a fifth too high. The moduli are Voigt's averages, an upper bound. Neighbours are counted within 0.4 Å of the sum of their covalent radii but not across four-membered rings, and their means are over the atoms. The mean bond length averages each kind of bond's median. The formation energy is from the elements' crystals and molecules, whose runs had their own cutoff and k-meshes, with no correction. The electrons' responses are plain r²SCAN's. The spectrum is of independent electrons on a finer mesh, with the empty bands raised by HSE06's shift. Tauc's line is fitted where α is 100,000 to 400,000 per cm. The index is at 1550 nm, from that spectrum alone. The index leaves out the defects' absorption, below the Tauc gap or under 0.25 eV in r²SCAN. A nearly gapless cell's index can be a fifth from the others'.", "check_against_measurements": {"summary": "Against measurements on chalcogenide films and glasses, this method's mean error, and its root-mean-square error in a change, were: density 3% low and 4% (32 cases, and 1 with no value); Young's modulus 14% low and 20% (32 cases); index 7% high and 11% (18 cases); dielectric constant κ 4% high and 24% (8 cases, and 2 with no value); Tauc gap 22% low and 29% (27 cases). Over amorphous materials of all sorts, they were 1% high and 2% for 50 bond lengths, and 1% high and 13% for 53 coordination numbers. Between like materials the Tauc gap did no better than predicting no change. There were too few cases to judge dielectric constant κ. No formation energy or thermal conductivity was compared.", "properties": {"density": {"bar": "met", "least_change_taken_as_resolved": "10%"}, "Young's modulus": {"bar": "missed, with an error in a change of 20%, against a bar of 13% and 44% for predicting no change", "least_change_taken_as_resolved": "22%"}, "refractive index": {"bar": "missed, with an error in a change of 11%, against a bar of 3.5% and 22% for predicting no change", "least_change_taken_as_resolved": "13%"}, "mean bond length": {"bar": "missed, with an error in a change of 2.7% among films, against a bar of 2% and 22% for predicting no change", "least_change_taken_as_resolved": "4%"}, "mean coordination number": {"bar": "missed, with an error in a change of 13% (15% among films), against a bar of 10% and 69% for predicting no change", "least_change_taken_as_resolved": "17%"}}, "failed": {"Tauc gap, between like materials": "an error in a change of 29%, against a bar of 9% and 24% for predicting no change"}}, "remarks": ["Tauc's line is fitted to the cells' mean r²SCAN spectrum of independent electrons, raised by that much, where α is 100,000 to 400,000 cm⁻¹."], "caution": "Some of these results are doubtful; see the notes after them.", "density_g_per_cm3": {"mean": 5.275, "standard_error": 0.027, "cells": 6}, "youngs_modulus_gpa": {"mean": 30.88, "standard_error": 0.957, "cells": 6}, "refractive_index": {"mean": 4.581, "standard_error": 0.085, "cells": 4}, "static_dielectric_constant": {"mean": 25.428, "standard_error": 1.027, "cells": 3}, "tauc_gap_ev": {"mean": 0.451, "standard_error": 0.028, "cells": 4}, "mean_coordination": {"mean": 2.987, "standard_error": 0.008, "cells": 6}, "mean_bond_length_angstrom": {"mean": 2.586, "standard_error": 0.006, "cells": 6}, "formation_energy_ev_per_atom": {"mean": 0.082, "standard_error": 0.003, "cells": 6}, "reuss_lower_bound_on_youngs_modulus_gpa": 29.074, "neighbours": {"As": {"As": {"number": 1.323, "median_distance_angstrom": 2.49}, "Ge": {"number": 1.292, "median_distance_angstrom": 2.484}, "Te": {"number": 0.448, "median_distance_angstrom": 2.651}}, "Ge": {"As": {"number": 1.292, "median_distance_angstrom": 2.484}, "Ge": {"number": 0.531, "median_distance_angstrom": 2.523}, "Te": {"number": 1.911, "median_distance_angstrom": 2.671}}, "Te": {"As": {"number": 0.398, "median_distance_angstrom": 2.651}, "Ge": {"number": 1.699, "median_distance_angstrom": 2.671}, "Te": {"number": 0.157, "median_distance_angstrom": 2.826}}}, "spectrum": {"note": "Near and below the gap it includes the defect states that so fast a quench leaves.", "photon_energy_ev": [0.5, 1.0, 1.5, 2.0, 2.5, 3.0, 3.5], "epsilon_2": [1.673, 8.043, 11.341, 13.38, 15.004, 15.509, 15.231]}, "notes_on_the_results": {"remarks": ["Cell 2 gave no response to a field. Its ε∞ was very uneven or far too large, as a level in the gap can make it, and is left out.", "Cell 1's response to a field is kept, but is doubtful. Its gap in r²SCAN is under 0.25 eV on the spectrum's finer mesh, and defect levels often inflate such a cell's ε∞, which here is 18.4.", "Cell 3's response to a field is kept, but is doubtful. Its gap in r²SCAN is under 0.25 eV on the spectrum's finer mesh, and defect levels often inflate such a cell's ε∞, which here is 16.6.", "Where a cell's gap on that mesh is over 0.25 eV, ε∞ is 16.0.", "HSE06's highest filled and lowest empty levels at Γ, which may be a defect's, lie 0.65, 0.59, 0.62, 0.77 eV apart in the cells. It puts the six levels on each side of the gap 0.29 eV further apart, on average, than r²SCAN does.", "The cells' own indices are 4.820, 4.438, 4.546, 4.513, and those cells' mean density is 5.274 g/cm³.", "These cells' mean spectrum absorbs at the index's wavelength (α is about 50,000 cm⁻¹), so that figure is the real part."]}, "run_times": ["melt and quench on a learned NEP in LAMMPS, and an anneal on PET-MAD-S 1.6, 6 runs (100 atoms): 727 to 826 s each on 4 vCPUs (Intel Xeon).", "r²SCAN+rVV10 relaxation in VASP, 6 runs (100 atoms): 860 to 2,085 s each on 16 vCPUs (AMD EPYC).", "r²SCAN response to a field in VASP, 4 runs (100 atoms): 1,887 to 5,105 s each on 16 vCPUs (AMD EPYC).", "r²SCAN+rVV10 force constants in VASP, 4 runs (100 atoms): 487 to 1,047 s each on 16 vCPUs (AMD EPYC).", "r²SCAN+rVV10 elastic constants in VASP, 6 runs (100 atoms): 668 to 1,158 s each on 16 vCPUs (AMD EPYC).", "HSE06 levels in VASP, 4 runs (100 atoms): 201 to 338 s each on 16 vCPUs (AMD EPYC).", "r²SCAN optical spectrum in VASP, 4 runs (100 atoms): 419 to 631 s each on 16 vCPUs (AMD EPYC)."]}